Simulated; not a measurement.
{"material": "amorphous Si₇₅La₁₁Ba₈K₆ oxide", "nominal_atomic_percent": {"Ba": 2.88, "K": 2.16, "La": 3.96, "O": 63.96, "Si": 27.03}, "how_its_cells_were_made": "The learned potential PET-MAD-S 1.6 cooled 6 melts of about 100 atoms (starting temperature 3900 to 4500 K) at 85 to 99 K/ps, with its pressure corrected to DFT's, to 45% of their starting temperature, and then to 300 K in a few ps. VASP, in r²SCAN+rVV10 without spin, then relaxed each glass's atoms and volume at 0 K. Springs kept the hot anions from pairing. So fast a quench leaves more disorder than a real glass has, and the composition may really crystallise or unmix.", "cell": "Number 6 of 6. One cell's values scatter about the glass's.", "atoms_in_the_cell": {"Ba": 3, "K": 2, "La": 4, "O": 64, "Si": 27}, "structure": {"method": "A learned potential's quench, last relaxed in r²SCAN+rVV10 by our DFT code.", "cubic_cell_side_angstrom": 11.289, "positions_angstrom": {"Ba": [[7.97, 2.38, 3.57], [0.6, 2.79, 3.29], [3.48, 4.35, 11.06]], "K": [[0.83, 7.52, 5.09], [8.68, 9.17, 4.14]], "La": [[10.22, 3.96, 10.92], [5.32, 7.28, 5.44], [8.75, 0.9, 7.05], [6.66, 2.72, 10.73]], "O": [[9.49, 3.23, 8.27], [1.54, 0.58, 4.83], [3.08, 2.52, 5.16], [7.92, 5.41, 7.83], [2.49, 4.05, 1.99], [7.94, 9.32, 9.52], [11.01, 9.89, 4.73], [9.61, 6.28, 3.76], [3.79, 7.23, 10.91], [10.14, 1.18, 4.81], [8.37, 1.89, 0.82], [8.11, 4.9, 10.73], [2.76, 9.42, 9.88], [8.4, 9.99, 7.07], [7.05, 0.63, 5.4], [5.89, 4.72, 0.68], [11.27, 0.3, 6.9], [10.63, 6.22, 1.23], [9.58, 4.1, 2.2], [3.08, 0.01, 0.37], [10.98, 2.08, 0.81], [9.1, 7.02, 6.12], [1.12, 11.18, 2.31], [2.94, 4.53, 8.33], [7.32, 3.02, 6.89], [11.14, 8.72, 1.98], [2.93, 9.39, 2.06], [1.17, 5.19, 3.95], [0.86, 4.14, 9.79], [5.58, 3.63, 8.85], [9.8, 8.22, 11.1], [5.07, 3.89, 6.11], [6.14, 9.44, 4.85], [7.01, 7.82, 7.58], [5.15, 1.53, 7.32], [9.16, 4.41, 5.74], [10.6, 9.7, 9.08], [3.64, 8.11, 4.24], [5.07, 9.5, 11.07], [1.04, 2.63, 7.59], [5.17, 2.71, 3.64], [0.99, 5.37, 7.3], [9.83, 11.1, 1.7], [9.84, 0.53, 10.36], [7.03, 0.95, 8.98], [1.0, 0.52, 9.25], [2.7, 6.68, 2.29], [5.24, 1.93, 1.08], [8.0, 6.23, 1.69], [7.13, 5.86, 4.74], [5.0, 7.86, 1.89], [3.45, 6.67, 6.63], [5.93, 0.3, 3.13], [6.47, 7.15, 11.08], [4.44, 0.3, 9.55], [2.63, 0.63, 7.12], [2.16, 7.05, 8.88], [3.41, 0.85, 2.75], [5.83, 10.16, 7.92], [3.83, 4.97, 4.09], [1.15, 7.6, 11.17], [0.43, 10.31, 0.06], [9.46, 7.37, 8.68], [4.31, 0.09, 5.18]], "Si": [[2.68, 10.97, 1.9], [2.48, 5.24, 3.08], [11.25, 10.31, 1.62], [2.44, 7.86, 10.21], [3.56, 8.01, 2.68], [5.71, 3.07, 7.37], [5.14, 7.94, 0.28], [3.85, 10.45, 10.53], [7.1, 5.74, 0.4], [1.32, 4.06, 8.26], [5.62, 0.42, 8.43], [2.5, 6.01, 7.68], [4.28, 3.55, 4.74], [5.87, 11.01, 4.72], [4.92, 1.46, 2.56], [8.68, 5.85, 5.04], [7.27, 9.41, 8.01], [11.16, 10.93, 9.98], [2.98, 0.92, 5.54], [1.19, 1.02, 7.72], [11.28, 0.06, 5.2], [11.06, 7.7, 0.7], [8.39, 6.92, 7.57], [8.57, 4.04, 7.25], [9.42, 5.68, 2.26], [9.43, 8.69, 9.61], [9.73, 1.09, 0.64]]}}, "density": {"method": "The volume that VASP's r²SCAN+rVV10 gave after the learned potential's quench.", "known_error": "It was 4% from the measured density (root mean square) in 45 oxide glasses and dense films.", "g_per_cm3": 3.26}, "thermal_conductivity": {"method": "Calculated by the harmonic theory of Allen and Feldman, in r²SCAN+rVV10 without spin, by our plane-wave PAW DFT code. That relaxed the cell's atoms again at its volume, to 0.003 eV/Å, and found its force constants by perturbation theory, at 500 eV and Γ. They were interpolated to 4×4×4 wavevectors, with the long-ranged forces of the Born charges. A mode's diffusivity sums its couplings to the others by the heat flux, and we gave that sum's delta function a Gaussian's standard deviation of 1.4 meV, which is four spacings of the lower half of the modes. The modes have Bose–Einstein statistics, and the structure is frozen at every temperature. Anharmonicity, the long free paths of sound waves, any electrons' heat and a film's interfaces are left out.", "known_error": "It usually reads low, and it failed its check on films. For about 55 bulk oxide glasses at room temperature, it gave a median 0.8 of the measured value, and 0.65 to 1.1 for eight in ten. About a quarter of those were measured as diffusivities, which we multiplied by our own heat capacities. For 19 oxide and nitride films the median was 0.8 too, but that range was 0.5 to 1.6, and it predicted the changes between one laboratory's films no better than assuming none. In–Zn and In–Ga–Zn oxides read 0.45 to 0.75, and no oxide of Hf or Zr could be checked. Other temperatures are nearly unchecked, and the cold values can be much lower still, as Si₃N₄'s was at 100 K.", "at_300_k_w_per_m_k": 0.616, "along_x_y_and_z_at_300_k_w_per_m_k": [0.57, 0.668, 0.609], "by_temperature_w_per_m_k": {"100 K": 0.327, "150 K": 0.437, "200 K": 0.514, "250 K": 0.572, "300 K": 0.616, "400 K": 0.678, "500 K": 0.719, "600 K": 0.745}}, "dielectric_response": {"method": "Perturbation theory in r²SCAN+rVV10 by our DFT code, on a shifted 2×2×2 mesh, with the ions' part from the harmonic modes at Γ. One soft mode can dominate that part in a cell.", "known_error": "These weren't themselves checked against measurements. In 356 oxide cells both constants were a median 2% above those of a method in VASP, whose static constant erred by about 25% against measured oxides. That one was 1.6 to 1.8 times too high for five of nine films with much La or Zr, and only 0.4 to 0.6 of the four highest measured constants, those of Nb₂O₅, SrTa₂O₆, LaLuO₃ and a bismuth borate.", "electronic_dielectric_constant": 2.58, "static_dielectric_constant": 8.32, "mean_born_charges_e": {"Ba": 2.62, "K": 1.23, "La": 3.84, "O": -1.74, "Si": 3.17}}, "run_times": ["r²SCAN+rVV10 relaxation, perturbation theory with a field and Allen–Feldman sums in our DFT code (100 atoms): 456 s on 16 vCPUs (AMD EPYC)."]}